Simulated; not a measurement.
{"formula": "Cs3RbNa2Bi2", "space_group": "P3m1", "property": "refractive index and optical absorption", "method": {"name": "r²SCAN+rVV10 by independent particles, moved to HSE06's gap, without excitons, local fields, phonons or spin–orbit coupling", "program": "dft", "known_error": "In our test on PbTe, whose gap spin–orbit coupling nearly closes, this method falsely made it a solar cell of 28% efficiency."}, "notes": ["If p, d or f levels of Bi form a band edge, spin–orbit coupling mixes them, which can brighten a weak or forbidden transition, though not one that parity forbids, and can shrink the spread between polarisations.", "The onsets share the error of HSE06's gap. In our tests on 56 compounds of Tl, Pb or Bi, HSE06 without spin–orbit coupling missed the measured gap by 0.5 eV on average, and was usually too wide.", "The remaining notes are on the crystal's structure and ground state.", "Without spin–orbit coupling, the gap in r²SCAN+rVV10 of a compound of Pb, Bi or Po can be far wider than the real one, as it is in PbTe and Bi₂Te₃.", "With spin–orbit coupling a gap in r²SCAN+rVV10 is usually too narrow, so it needn't be nearer the real one than the gap without."], "caution": "Some of these results are doubtful; see the notes after them.", "structure": {"cell": {"a": 5.843, "c": 12.327}, "sites": [["Cs", "1a", 0, 0, 0], ["Cs", "1a", 0, 0, 0.3302], ["Cs", "1b", "1/3", "2/3", 0.5036], ["Rb", "1b", "1/3", "2/3", 0.83], ["Na", "1c", "2/3", "1/3", 0.1626], ["Na", "1c", "2/3", "1/3", 0.6757], ["Bi", "1a", 0, 0, 0.6718], ["Bi", "1b", "1/3", "2/3", 0.1631]], "relaxed_in": "r²SCAN+rVV10", "starting_structure": "a calculated one from the Open Quantum Materials Database"}, "values": {"refractive_index_at_long_wavelengths": 2.79, "electronic_permittivity": 7.81, "refractive_index_at_589_nm": 2.98, "refractive_index_at_589_nm_by_polarisation": {"across c": 2.82, "along c": 3.35}, "birefringence_at_long_wavelengths": 0.173, "birefringence_at_589_nm": 0.53, "abbe_number": null, "onset_of_direct_absorption_at_1_per_μm_eV": 0.83, "onset_above_band_gap_eV": 0.29, "onset_of_direct_absorption_at_10_per_μm_eV": 1.69, "direct_absorption_at_589_nm_per_μm": 35, "efficiency_of_an_ideal_solar_cell_0.5_μm_thick_by_direct_absorption_percent": 13.4}, "ground_state": {"method": "r²SCAN+rVV10", "program": "dft", "energy_above_hull_meV_per_atom": 5, "magnetic_order": "none"}, "notes_on_the_results": {"notes": ["Spin–orbit coupling takes much of HSE06's gap, so this spectrum, which lacks it, may be far from the real one.", "Every transition is moved up by 0.11 eV, which makes the least direct gap 0.54 eV, as in HSE06. That is also its band gap.", "The transition across r²SCAN+rVV10's least direct gap, at Γ, is weak: its Kane energy 2|p|²/m is 0.04 eV, as a mean over polarisations (0.05 across c and 0.00 along c). That is summed over the 2 transitions within about 0.03 eV of the lowest. The first transition at that point whose mean Kane energy is 1 eV or more lies 0.25 eV higher.", "Some polarisation reaches 1 per μm at 0.81 eV, and at 0.98 eV all of them do, a spread of 0.16 eV. By axis, it is first reached at 0.81 eV across c and 0.98 eV along c.", "Up to 8 eV, the mean ε₂, smoothed by 0.1 eV, has peaks of 8.9 at 2.1 eV, 9.3 at 2.9 eV, 8.4 at 3.7 eV and 2.0 at 6.5 eV.", "Light of 589 nm lies above the direct gap, so the index there is the real part of a complex one, which we haven't tested and which can change fast with the wavelength. The mean index doesn't rise from 656 nm to 486, where it is 3.31 and 2.62, so it has no Abbe number.", "Sunlight (AM1.5G) offers 65.4 mA/cm² above the band gap of 0.54 eV, of which a film 500 nm thick on a mirror, with no reflection at its front, absorbs 53.5. With only the radiative loss of a perfect absorber with that gap, a film's efficiency would be 13.4%.", "Spin–orbit coupling, which is left out, leaves little or no band gap, and may move the onsets too. A solar cell's efficiency could be far from this one."]}, "run_times": {"this_property": ["HSE06 single point with band energies (8 atoms, 75 k-points, bands at 5 k-points): 34 s on 16 vCPUs (AMD EPYC).", "r²SCAN+rVV10 single point with independent-particle optics (8 atoms, 108 k-points, 102 bands, k·p interpolation between the k-points): 1.7 min on 4 vCPUs (Intel Xeon).", "r²SCAN+rVV10 single point with independent-particle optics (8 atoms, 108 k-points, 1 k-point for the optics, 13 empty bands): 63 s on 4 vCPUs (Intel Xeon).", "Together these used 20 vCPU-minutes."]}}